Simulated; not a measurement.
{"formula": "Zr3NbC4", "space_group": "R-3m", "property": "plasma frequency and Fermi velocity", "method": {"name": "r²SCAN", "program": "The DFT code and BoltzTraP2 26.3.1", "known_error": "In our tests on 28 metals, its plasma frequencies missed the measured ones by 13% in the median and were mostly too high, most of all in the magnets Fe and FeSn, at 1.7 and 2.6 times the measured."}, "notes": ["BoltzTraP2 interpolated the bands from 198 irreducible k-points. The sums over the Fermi surface are at 300 K, without spin–orbit coupling. The plasma frequency is Drude's, unscreened. All electrons are taken to have one mean free path λ, which isn't calculated. Correlations that make electrons heavier are left out."], "values": {"plasma_frequency_eV": 4.09, "rms_fermi_velocity_1e5_m_per_s": 5.62, "resistivity_times_mean_free_path_1e-16_ohm_m2": 17.2, "lowest_plasma_frequency_eV": 3.84, "highest_plasma_frequency_eV": 4.21, "resistivity_times_mean_free_path_along_best_axis_1e-16_ohm_m2": 16.3, "resistivity_times_mean_free_path_along_worst_axis_1e-16_ohm_m2": 19.3}, "structure": {"cell": {"a": 3.286, "c": 32.248}, "sites": [["Zr", "3a", 0, 0, 0], ["Zr", "6c", 0, 0, 0.2487], ["Nb", "3b", 0, 0, 0.5], ["C", "6c", 0, 0, 0.1277], ["C", "6c", 0, 0, 0.3759]], "relaxed_in": "r²SCAN", "starting_structure": "a calculated one from the Materials Project"}, "ground_state": {"method": "r²SCAN", "program": "dft", "energy_above_hull_meV_per_atom": 7, "magnetic_order": "none"}, "notes_on_the_results": {"notes": ["The plasma frequency is 4.21 eV in the ab plane and 3.84 along c, with a root mean square of 4.09. On their own k-mesh, these sums have 0.25 states per eV and atom at the Fermi level.", "The resistivity times λ is 16.3 × 10⁻¹⁶ Ω m² in the ab plane and 19.3 along c, with a harmonic mean of 17.2."]}, "run_times": {"this_property": ["r²SCAN single point with band energies, 3 runs (8 atoms, 432 k-points): from 9 s (bands at 88 k-points) to 27 s (bands at 320 k-points) on 4 vCPUs (Intel Xeon), summing to 49 s.", "BoltzTraP2, band interpolation and Boltzmann transport, 2 runs (8 atoms, 6 bands): 7 s (88 irreducible k-points) and 7 s (198 irreducible k-points) on 4 vCPUs (AMD EPYC).", "Together these used 4.2 vCPU-minutes."]}}